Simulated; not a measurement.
{"formula": "LiHSO4", "space_group": "P2_1/c", "property": "Seebeck coefficient against doping and temperature", "of": {"carriers": "holes"}, "method": {"name": "Boltzmann equation at a constant relaxation time, on HSE06's bands with spin–orbit coupling, as our own script fitted them to its levels and r²SCAN's", "program": "The DFT code and BoltzTraP2 26.3.1", "known_error": "In our only tests with gaps over 1 eV in r²SCAN, on three oxides and TiCoSb, whose gaps reach 2.2 eV, it fell short of all 14 measured coefficients, typically by a third. Our checks add no k-points between the lines that a note describes, so a value can occasionally be off by several times what they show, above all where many bands cross near an edge, as in a supercell."}, "notes": ["Each mass is that of one parabolic band with as many holes and the same conductivity or Seebeck coefficient.", "The values without an axis are for grains of all orientations side by side. In so low a symmetry the axes are the conductivity's principal ones, which are found anew at each doping and temperature.", "While one sign of carrier conducts, the coefficient depends on how the relaxation time changes with energy, and not on its length. The second set of values has scattering in proportion to the density of states, which in doped crystals missed measurements by more, nearly always falling short, and sometimes had the wrong sign.", "Doping only moves the Fermi level in the static crystal's bands, which is crude at 10²¹ per cm³. Phonon drag and polarons are left out, and whether the crystal can be so doped or so heated isn't calculated.", "The remaining notes are on the crystal's structure and ground state.", "The gap in r²SCAN+rVV10 is typically 20 to 30% too narrow, by our tests."], "caution": "Some of these results are doubtful; see the notes after them.", "values": {"net_doping_per_cm3": [1e+18, 1e+19, 1e+20, 1e+21], "seebeck_coefficient_microvolt_per_K": {"300 K": [809, 611, 412, 216], "600 K": [866, 668, 470, 272], "900 K": [898, 700, 501, 303]}, "seebeck_coefficient_with_scattering_by_density_of_states_microvolt_per_K": {"300 K": [764, 566, 369, 183], "600 K": [846, 648, 450, 254], "900 K": [894, 695, 497, 300]}, "seebeck_coefficient_by_axis_microvolt_per_K": {"best conducting": {"300 K": [810, 611, 413, 212], "600 K": [858, 660, 461, 262], "900 K": [898, 699, 501, 303]}, "second": {"300 K": [810, 611, 413, 218], "600 K": [867, 668, 470, 271], "900 K": [892, 694, 495, 296]}, "third": {"300 K": [807, 609, 411, 220], "600 K": [882, 683, 485, 288], "900 K": [906, 708, 509, 310]}}, "conductivity_over_relaxation_time_1e18_per_ohm_m_s": {"300 K": [0.0028, 0.028, 0.28, 2.6], "600 K": [0.0019, 0.019, 0.19, 1.8], "900 K": [0.0015, 0.015, 0.15, 1.4]}, "conductivity_over_relaxation_time_by_axis_1e18_per_ohm_m_s": {"best conducting": {"300 K": [0.004, 0.04, 0.4, 3.8], "600 K": [0.0026, 0.026, 0.26, 2.5], "900 K": [0.0019, 0.019, 0.19, 1.9]}, "second": {"300 K": [0.0025, 0.025, 0.25, 2.3], "600 K": [0.0017, 0.017, 0.17, 1.6], "900 K": [0.0013, 0.013, 0.13, 1.2]}, "third": {"300 K": [0.002, 0.02, 0.2, 1.8], "600 K": [0.0014, 0.014, 0.14, 1.4], "900 K": [0.0012, 0.012, 0.12, 1.1]}}, "fermi_level_below_the_valence_band_top_eV": {"300 K": [-0.18, -0.13, -0.07, 0.0], "600 K": [-0.43, -0.31, -0.19, -0.06], "900 K": [-0.68, -0.5, -0.33, -0.14]}, "conductivity_mass_in_electron_masses": {"300 K": [10, 10, 10, 11], "600 K": [15, 15, 15, 15], "900 K": [19, 19, 19, 20]}, "seebeck_mass_in_electron_masses": {"300 K": [12, 12, 11, 11], "600 K": [9.0, 9.0, 9.0, 8.7], "900 K": [7.7, 7.7, 7.6, 7.5]}, "highest_power_factor_over_relaxation_time_1e10_W_per_m_K2_s": {"300 K": 12, "600 K": 14, "900 K": 13}, "doping_at_that_power_factor_per_cm3": {"300 K": 1e+21, "600 K": 1e+21, "900 K": 1e+21}, "seebeck_coefficient_at_that_power_factor_microvolt_per_K": {"300 K": 216, "600 K": 272, "900 K": 303}, "gap_of_these_bands_eV": 8.25}, "structure": {"cell": {"a": 4.928, "b": 7.199, "c": 8.564, "beta": 92.77}, "sites": [["Li", "4e", 0.0128, 0.1978, 0.0047], ["H", "4e", 0.3426, 0.6165, 0.2684], ["S", "4e", 0.2901, 0.5164, 0.7887], ["O", "4e", 0.1793, 0.5083, 0.6265], ["O", "4e", 0.1937, 0.1336, 0.3825], ["O", "4e", 0.2506, 0.7001, 0.8582], ["O", "4e", 0.3955, 0.0024, 0.7165]], "relaxed_in": "r²SCAN+rVV10", "starting_structure": "a calculated one from the Materials Project"}, "ground_state": {"method": "r²SCAN+rVV10", "program": "dft", "energy_above_hull_meV_per_atom": 0, "magnetic_order": "none"}, "notes_on_the_results": {"notes": ["The holes are so heavy that they may hop rather than move in bands, which the calculation assumes.", "The bands are r²SCAN's, corrected by a fit to HSE06's own levels at 38 k-points. Near the edges the fit misses a point that is left out of it by about 4 meV, on average.", "The bands have a gap of 8.25 eV, against a gap of 7.01 eV in r²SCAN with spin–orbit coupling.", "Within 0.3 eV of their top, the valence bands have maxima at Γ (one valley), at the zone-boundary point k = (0.5, 0, −0.5) (one valley, 0.01 eV lower), at the zone-boundary point k = (0.5, 0.5, −0.5) (one valley, 0.02 eV lower), at the zone-boundary point k = (0.5, 0, 0) (one valley, shared by 2 bands, 0.07 eV lower) and further off at other points. Here k is in the reciprocal axes of the conventional cell. Valleys with a barrier of under 15 meV between them count as one. Where two bands cross, the interpolation can make the crossing look like a valley.", "The sums count the calculated bands' states within 1.2 eV of the band edges, with BoltzTraP2's limit on the Fermi function's argument (fd._FD_XMAX) set to 60. For the second set, our script finds the mean squared velocity at each energy in bins of 0.005 meV, on up to eight randomly shifted k-meshes.", "BoltzTraP2 interpolated the bands from 435 k-points that symmetry leaves distinct, and misses further points near the edges by about 1 meV. The crystal's lattice planes lie up to 8.6 Å apart, so each k-point near a band edge was put on a line of 12 across the zone, at right angles to those planes. As a check, the sums were repeated with lines of half as many, and with a Fourier series that is smoother from one line to the next, each time with other random shifts. That changes the given tables of Seebeck coefficients and conductivities by 3% or less, with a coefficient's size taken as at least 86 μV/K and at most 500.", "The highest power factor is sought among the dopings of 10¹⁷ to 10²¹ per cm³ that give the coefficient the carriers' own sign, and leave the Fermi level within 0.5 eV of the gap. At 300, 600 and 900 K it is still rising at one of those limits."]}, "run_times": {"this_property": ["r²SCAN single point (28 atoms, 36 k-points): 14 s on 4 vCPUs (Intel Xeon).", "r²SCAN single point (28 atoms, 144 k-points): 18 s on 16 vCPUs (Intel Xeon).", "r²SCAN single point with band energies, 2 runs (28 atoms, 36 k-points): 5 s (bands at 28 k-points) and 21 s (bands at 91 k-points) on 16 vCPUs.", "r²SCAN+SOC single point with band energies, 4 runs (28 atoms, 36 k-points): from 28 s (bands at 8 k-points) to 58 s (bands at 82 k-points) on 16 vCPUs (Intel Xeon), summing to 2.7 min.", "Gaussian-process model of a hybrid's correction to the bands, 3 runs: 1 s each on 4 vCPUs (AMD EPYC), summing to 3 s.", "HSE06+SOC single point with band energies, 3 runs (28 atoms, 18 k-points, light settings): from 2.5 min (bands at 9 k-points) to 2.8 min (bands at 12 k-points) on 16 vCPUs (Intel Xeon), summing to 8.1 min.", "r²SCAN+SOC single point with band energies, 3 runs (28 atoms, 36 k-points, bands at 104 k-points): 1.9 to 4.2 min each on 16 vCPUs (Intel Xeon), summing to 8.4 min.", "BoltzTraP2, band interpolation and Boltzmann transport, 3 runs (28 atoms, 14 bands): from 30 s to 33 s (both of those: 435 irreducible k-points) on 4 vCPUs (AMD EPYC), summing to 96 s.", "BoltzTraP2, band interpolation and search for valleys (28 atoms, 14 bands, 129 irreducible k-points): 6 s on 4 vCPUs (AMD EPYC).", "Together these used 5.5 vCPU-hours."]}}